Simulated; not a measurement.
{"formula": "TiAg", "space_group": "P4/nmm", "property": "magnetic ground state among collinear orders", "method": {"name": "r²SCAN", "program": "dft", "known_error": "On metals with no moment on V to Ni or in an f shell in our tests, it told rightly whether a magnet has a net moment or is an antiferromagnet in 4 of 7, gave moments to 7 of 18 that have no magnetic order, and made weak magnets' moments several times too large. Its competing phases and elements may have used any of our builds. Put on one zero, their energies agreed within 0.13 meV per atom in nine of ten, but about one magnetic run in fifty ended in another state."}, "notes": ["The moments are spins alone, and a site's is that within a sphere whose radius is about 0.4 of its atom's shortest bond.", "A crystal with this formula and space group has been made, but this one began from another, predicted structure, and needn't have the same arrangement of atoms."], "caution": "Some of these results are doubtful; see the notes after them.", "structure": {"origin_choice": 2, "cell": {"a": 3.251, "c": 6.387}, "sites": [["Ti", "2c", 0.25, 0.25, 0.1271], ["Ag", "2c", 0.25, 0.25, 0.6283]], "relaxed_in": "r²SCAN", "starting_structure": "a calculated one from the Alexandria database"}, "values": {"magnetic_order": "antiferromagnetic", "kind_of_order_is_decided_in_this_method": false, "net_moment_μB_per_formula_unit": 0.0, "site_moments_μB": {"Ti": [0.31, -0.31]}, "list_of_orders": [{"order": "the ground state's order (spins opposed in half of the Ti–Ti pairs at 2.81 Å and all at 6.41 Å)", "energy_meV_per_magnetic_atom": -0.7}, {"order": "no moments", "energy_meV_per_magnetic_atom": 0}]}, "ground_state": {"method": "r²SCAN", "program": "dft", "energy_above_hull_meV_per_atom": 24}, "notes_on_the_results": {"notes": ["By their coarse meshes of k-points, the list's energies can be several meV off.", "The crystal lies 24 meV per atom above another structure of this formula, one from the Materials Project in space group P4/nmm too, with much the same sites.", "The magnetic order is undecided, since the lowest states are too close to rank with confidence. The values are for one of them. Spins are opposed in half of the Ti–Ti pairs at 2.81 Å and in all at 3.25 Å. Only some starts reach its moments, and DFT often gives such a metal moments that the real one lacks, so this one's may not be real.", "This is the lowest state found from ten collinear starts. The list's distances and energies, per Ti, are from rougher runs with fewer k-points, on the structure relaxed from parallel spins. With the two compared states relaxed and with the full k-points, this state lies 0.8 meV per Ti below the state without moments."]}}